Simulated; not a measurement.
{"formula": "Ag2HgGeTeSe3", "space_group": "Cm", "property": "Seebeck coefficient against doping and temperature", "of": {"carriers": "holes"}, "method": {"name": "Boltzmann equation at a constant relaxation time, on HSE06's bands with spin–orbit coupling, as our own script fitted them to its levels and r²SCAN's", "program": "The DFT code and BoltzTraP2 26.3.1", "known_error": "In our tests on five undoped semimetals at 300 K, it had the wrong sign in two, and missed the measured coefficients by 8 to 79 μV/K, while it gave another, Fe₂VAl, a false gap of about 1 eV. In later tests with the DFT code on ScAs and WSi₂, whose bands overlap by over 1 eV, it had the right signs, and missed their small coefficients by up to 7 μV/K. In our tests on 16 doped crystals with gaps under 1 eV in r²SCAN, it missed 66 measured coefficients by 20 μV/K in the median, and nine in ten by under 70."}, "notes": ["BoltzTraP2 interpolated the bands from 297 k-points that symmetry leaves distinct, and misses further points near the edges by about 3 meV.", "The undoped values hang on the gap, and the coefficient above all on the assumption that electrons and holes have the same relaxation time. At 300 K they hold only for a perfect crystal, since a real one's defects can outnumber so few carriers.", "Each mass is that of one parabolic band with as many holes and the same conductivity or Seebeck coefficient. Those are of the holes alone, and count the undoped crystal's own among them.", "The values without an axis are for grains of all orientations side by side. In so low a symmetry the axes are the conductivity's principal ones, which are found anew at each doping and temperature.", "While one sign of carrier conducts, the coefficient depends on how the relaxation time changes with energy, and not on its length. The second set of values has scattering in proportion to the density of states, which in doped crystals missed measurements by more, nearly always falling short, and sometimes had the wrong sign.", "Doping only moves the Fermi level in the static crystal's bands, which is crude at 10²¹ per cm³. Phonon drag and polarons are left out, and whether the crystal can be so doped or so heated isn't calculated.", "The remaining notes are on the crystal's structure and ground state.", "r²SCAN+rVV10 puts Cu's and Ag's filled d levels too high, so such a compound's gap is typically 0.6 to 1.1 eV too narrow, and can close."], "caution": "Some of these results are doubtful; see the notes after them.", "values": {"net_doping_per_cm3": [1e+18, 1e+19, 1e+20, 1e+21], "seebeck_coefficient_microvolt_per_K": {"300 K": [399, 221, 110, 49], "600 K": [273, 366, 206, 90], "900 K": [-104, 284, 270, 121]}, "seebeck_coefficient_with_scattering_by_density_of_states_microvolt_per_K": {"300 K": [287, 111, 18, 19], "600 K": [-313, 155, 77, 34], "900 K": [-200, -236, 79, 50]}, "seebeck_coefficient_by_axis_microvolt_per_K": {"best conducting": {"300 K": [395, 215, 107, 50], "600 K": [369, 363, 204, 89], "900 K": [-3, 346, 268, 117]}, "second": {"300 K": [423, 249, 123, 38], "600 K": [204, 378, 210, 77], "900 K": [-156, 232, 265, 111]}, "third": {"300 K": [378, 206, 101, 82], "600 K": [-158, 347, 223, 148], "900 K": [-254, -14, 318, 197]}}, "conductivity_over_relaxation_time_1e18_per_ohm_m_s": {"300 K": [0.086, 0.77, 5.1, 32], "600 K": [0.077, 0.51, 4.3, 30], "900 K": [0.47, 0.51, 3.7, 28]}, "conductivity_over_relaxation_time_by_axis_1e18_per_ohm_m_s": {"best conducting": {"300 K": [0.2, 1.8, 11, 69], "600 K": [0.15, 1.1, 9.4, 66], "900 K": [0.67, 1.0, 7.9, 61]}, "second": {"300 K": [0.047, 0.44, 3.6, 22], "600 K": [0.057, 0.34, 3.1, 20], "900 K": [0.42, 0.38, 2.6, 19]}, "third": {"300 K": [0.013, 0.11, 0.64, 4.5], "600 K": [0.024, 0.07, 0.56, 5.2], "900 K": [0.31, 0.14, 0.58, 6.0]}}, "undoped_seebeck_coefficient_microvolt_per_K": {"300 K": -359, "600 K": -204, "900 K": -147}, "undoped_seebeck_coefficient_with_scattering_by_density_of_states_microvolt_per_K": {"300 K": -595, "600 K": -285, "900 K": -185}, "undoped_seebeck_coefficient_by_axis_microvolt_per_K": {"best conducting": {"300 K": -199, "600 K": -109, "900 K": -66}, "second": {"300 K": -481, "600 K": -252, "900 K": -186}, "third": {"300 K": -584, "600 K": -338, "900 K": -254}}, "undoped_conductivity_over_relaxation_time_1e18_per_ohm_m_s": {"300 K": 0.001, "600 K": 0.093, "900 K": 0.53}, "undoped_conductivity_over_relaxation_time_by_axis_1e18_per_ohm_m_s": {"best conducting": {"300 K": 0.0016, "600 K": 0.13, "900 K": 0.73}, "second": {"300 K": 0.00088, "600 K": 0.083, "900 K": 0.49}, "third": {"300 K": 0.00063, "600 K": 0.063, "900 K": 0.38}}, "undoped_carriers_of_each_sign_per_cm3": {"300 K": 2300000000000000.0, "600 K": 2.8e+17, "900 K": 2e+18}, "fermi_level_below_the_valence_band_top_eV": {"300 K": [-0.05, 0.01, 0.11, 0.28], "600 K": [-0.19, -0.07, 0.06, 0.27], "900 K": [-0.29, -0.18, 0.0, 0.25]}, "conductivity_mass_in_electron_masses": {"300 K": [0.33, 0.37, 0.55, 0.88], "600 K": [0.54, 0.55, 0.65, 0.93], "900 K": [0.71, 0.72, 0.77, 0.99]}, "seebeck_mass_in_electron_masses": {"300 K": [0.48, 0.53, 0.88, 1.7], "600 K": [0.86, 0.89, 1.1, 1.6], "900 K": [1.2, 1.2, 1.3, 1.5]}, "highest_power_factor_over_relaxation_time_1e10_W_per_m_K2_s": {"300 K": 8.7, "600 K": 26, "900 K": 43}, "doping_at_that_power_factor_per_cm3": {"300 K": 5e+20, "600 K": 6e+20, "900 K": 7e+20}, "seebeck_coefficient_at_that_power_factor_microvolt_per_K": {"300 K": 69, "600 K": 115, "900 K": 144}, "with_a_coefficient_of_at_least_100_microvolt_per_K": {"highest_power_factor_over_relaxation_time_1e10_W_per_m_K2_s": {"300 K": 6.9}, "doping_at_that_power_factor_per_cm3": {"300 K": 1e+20}, "seebeck_coefficient_at_that_power_factor_microvolt_per_K": {"300 K": 100}}, "gap_of_these_bands_eV": 0.35}, "structure": {"cell": {"a": 8.58, "b": 8.348, "c": 7.34, "beta": 124.38}, "sites": [["Ag", "4b", 0, 0.2219, 0], ["Hg", "2a", 0.4382, 0, 0.4843], ["Ge", "2a", 0.9499, 0, 0.4815], ["Te", "2a", 0.3164, 0, 0.7618], ["Se", "2a", 0.8292, 0, 0.7017], ["Se", "4b", 0.3602, 0.2722, 0.2441]], "relaxed_in": "r²SCAN+rVV10", "starting_structure": "a calculated one from the Open Quantum Materials Database"}, "ground_state": {"method": "r²SCAN+rVV10", "program": "dft", "energy_above_hull_meV_per_atom": 30, "magnetic_order": "none"}, "notes_on_the_results": {"notes": ["The bands are r²SCAN's, corrected by a fit to HSE06's own levels at 50 k-points. Near the edges the fit misses a point that is left out of it by about 16 meV, on average.", "The bands have a gap of 0.35 eV, against a gap of 0.01 eV in r²SCAN with spin–orbit coupling. HSE06 was made self-consistent on a thin k-mesh, which can widen a narrow gap by about 0.05 eV.", "Within 0.3 eV of their top, the valence bands have maxima at Γ (one valley) and at Γ (one valley, 0.28 eV lower). Near the valence band's top the fit misses one of HSE06's own levels by 31 meV, so a valley there may be only the fit's, and the holes' masses and coefficients may be well off.", "If the real crystal has a gap, even HSE06 may leave it too narrow or closed, since the structure was relaxed without one, which can move the bonds that set it.", "The undoped crystal's own electrons and holes change the coefficient by 10 μV/K or more up to 10¹⁸ per cm³ at 600 K and up to 10¹⁹ at 900 K, and the second set's often at heavier doping and lower temperature too. Those values, of which some even have their sign reversed, hang on the gap, and on giving electrons and holes the same relaxation time.", "The highest power factor is sought among the dopings of 10¹⁷ to 10²¹ per cm³ that give the coefficient the carriers' own sign, and leave the Fermi level within 0.5 eV of the gap. At 300 K its coefficient is under 100 μV/K in size, so the carriers' own conduction of heat would leave a poor thermoelectric.", "The remaining notes are on the crystal's structure and ground state.", "The crystal's relaxation moved far from the starting structure."]}, "run_times": {"this_property": ["r²SCAN single point (8 atoms, 45 k-points): 9 s on 4 vCPUs (AMD EPYC).", "r²SCAN single point (8 atoms, 384 k-points): 16 s on 16 vCPUs (AMD EPYC).", "r²SCAN single point with band energies (8 atoms, 200 k-points, bands at 303 k-points): 32 s on 16 vCPUs (AMD EPYC).", "r²SCAN single point with band energies, 2 runs (8 atoms, 200 k-points): 25 s (bands at 15 k-points) and 26 s (bands at 16 k-points) on 4 vCPUs (AMD EPYC).", "r²SCAN+SOC single point with band energies, 8 runs (8 atoms, 245 k-points): from 42 s (bands at 26 k-points) to 73 s (bands at 57 k-points) on 16 vCPUs (AMD EPYC), summing to 7.8 min.", "Gaussian-process model of a hybrid's correction to the bands, 4 runs: 1 to 2 s each on 4 vCPUs (Intel Xeon), summing to 6 s.", "HSE06+SOC single point with band energies, 3 runs (8 atoms, 16 k-points, light settings): from 4.4 min to 4.6 min (both of those: bands at 12 k-points) on 16 vCPUs (AMD EPYC), summing to 14 min.", "BoltzTraP2, band interpolation and Boltzmann transport (8 atoms, 8 bands, 297 irreducible k-points): 14 s on 4 vCPUs (Intel Xeon).", "BoltzTraP2, band interpolation and search for valleys (8 atoms, 8 bands, 297 irreducible k-points): 13 s on 4 vCPUs (Intel Xeon).", "Together these used 6.0 vCPU-hours."]}}